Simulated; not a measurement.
{"formula": "Y4GeSb2As", "space_group": "P2/m", "property": "orbital make-up of the electronic states", "method": {"name": "r²SCAN+rVV10, with Löwdin's projections of the states", "program": "our DFT code", "known_error": "In our tests on 61 crystals, our DFT code and VASP agreed within 0.05 eV on a centre and 1 point on a share nine times in ten, but another choice of orbitals often changes a share by 10 to 60% of itself, and typically moves a centre by 0.1 eV, or by 0.3 for an early metal's d and 0.7 for a metal's p."}, "notes": ["Our DFT code projects the states on free atoms' orbitals, made orthogonal by Löwdin's method, and our own script averages over energy, so counts and shares are approximate.", "A shell's centre is the mean energy of the middle 80% of its filled states, over all its element's atoms, and its marks are the means around their 10% and 90% points. Its count includes its share of the bonds, so a formally empty shell has one too.", "Energies are from the Fermi level, and states are counted down to −17 eV. A shell may have gaps between its marks, so its centre is a mean and needn't be a level. Weight in a distant band can pull a mark far out, and the centre too.", "Densities of states are of both spins, and are converged to about 5%, except beside narrow peaks and in dips. Those at the Fermi level are averaged over about 0.1 eV, so beside a steep edge they take in its tail.", "The rest of the states lies in shells that aren't named, such as most elements' outer s, or in no orbital, as between the atoms. Most metals' empty p shells aren't projected on, so their neighbours' counts and shares take in part of that weight.", "The d shell of Y is wide enough to take in part of the neighbours' states, so its weight in the filled states and at the Fermi level can be too high.", "These states are calculated without spin–orbit coupling, which would split Sb 5p."], "values": {"filled_shells": {"Y 4d": {"electrons_per_atom": 2.0, "centre_eV": null, "lower_mark_eV": null, "upper_mark_eV": -0.4}, "Ge 4s": {"electrons_per_atom": 1.4, "centre_eV": -7.49, "lower_mark_eV": -7.7, "upper_mark_eV": -6.6}, "Ge 4p": {"electrons_per_atom": 3.2, "centre_eV": -1.04, "lower_mark_eV": -2.7, "upper_mark_eV": -0.2}, "Sb 5s": {"electrons_per_atom": 1.5, "centre_eV": -8.66, "lower_mark_eV": -9.1, "upper_mark_eV": -7.6}, "Sb 5p": {"electrons_per_atom": 3.8, "centre_eV": -1.74, "lower_mark_eV": -3.1, "upper_mark_eV": -0.5}, "As 4s": {"electrons_per_atom": 1.5, "centre_eV": -10.2, "lower_mark_eV": -10.4, "upper_mark_eV": -9.4}, "As 4p": {"electrons_per_atom": 4.0, "centre_eV": -2.08, "lower_mark_eV": -3.2, "upper_mark_eV": -1.0}}, "states_at_the_fermi_level_per_eV_per_atom": 0.33, "mean_states_per_eV_per_atom_in_ranges_from_the_fermi_level": {"−1.5 to 0 eV": 0.92, "−0.3 to 0 eV": 0.56, "0 to 0.3 eV": 0.24, "0 to 1.5 eV": 0.18}, "shares_at_the_fermi_level_percent": {"Y 4d": 37, "Ge 4p": 29, "Sb 5p": 27, "As 4p": 5, "the rest": 2}, "states_at_the_fermi_level_per_eV_per_atom_of_its_element": {"Y 4d": 0.24, "Ge 4s": 0.004, "Ge 4p": 0.77, "Sb 5s": 0.003, "Sb 5p": 0.36, "As 4s": 0.002, "As 4p": 0.13}}, "structure": {"cell": {"a": 7.344, "b": 4.216, "c": 7.405, "beta": 109.18}, "sites": [["Y", "2m", 0.2561, 0, 0.7691], ["Y", "2n", 0.2449, 0.5, 0.2323], ["Ge", "1a", 0, 0, 0], ["Sb", "1f", 0, 0.5, 0.5], ["Sb", "1g", 0.5, 0, 0.5], ["As", "1e", 0.5, 0.5, 0]], "relaxed_in": "r²SCAN+rVV10", "starting_structure": "a calculated one from the Alexandria database"}, "ground_state": {"method": "r²SCAN+rVV10", "program": "our DFT code", "energy_above_hull_meV_per_atom": 70, "magnetic_order": "none"}, "notes_on_the_results": {"notes": ["Part of Y 4d lies far down, among the s bands, which pull its lower mark down to −7.2 eV, and can pull its centre too, which comes out at −1.97 eV, so neither is given as a value.", "Within 1.5 eV of the Fermi level the density of states, per eV and atom and averaged over about 0.1 eV, is highest (1.21) at −1.25 eV. It stays above half of that from −2.08 to −0.18 eV, which reaches beyond those 1.5 eV. Within 1.5 eV of the Fermi level it is lowest (0.11) at +0.70 eV."]}, "run_times": {"this_property": ["Our DFT code, r²SCAN+rVV10 single point with density of states (8 atoms, 225 k-points, 1,600-point k-mesh for the density of states): 37 s on 16 vCPUs (AMD EPYC)."]}}